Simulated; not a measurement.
{"formula": "KCuSc2S4", "space_group": "Cmcm", "property": "relaxed structure and formation energy", "method": {"name": "r²SCAN", "program": "dft", "known_error": "On compounds other than oxides and halides in our tests, it missed measured formation enthalpies by 0.06 eV per atom and volumes by 1.6% on average. Its competing phases and elements may have used any of our builds. Put on one zero, their energies agreed within 0.13 meV per atom in nine of ten, but about one magnetic run in fifty ended in another state."}, "notes": ["A learned potential took the relaxation's first steps, and DFT finished it. No distortion of lower symmetry was looked for, except any that an order of spins or orbitals brings, so the crystal may be unstable against one.", "The hull is built from a list of measured and predicted phases of these elements, in the same method. Most of those were relaxed by a learned potential and then loosely by DFT, which in a few left the potential's cell as it was.", "In our tests the cohesive energies of 22 transition metals missed by 0.4 eV per atom on average, and a compound carries its elements' errors in proportion.", "A label such as S1 counts that element's sites, in the structure's order.", "The formation energy is relative to bcc K, fcc Cu, hcp Sc (ferromagnetic in r²SCAN, unlike the real metal; the moments lower that metal by about 40 meV per Sc atom) and orthorhombic S₈.", "Our list of phases has no other structure of this formula, so none was compared.", "r²SCAN puts Cu's and Ag's filled d levels too high, so such a compound's gap is typically 0.6 to 1.1 eV too narrow, and can close."], "structure": {"cell": {"a": 3.781, "b": 12.946, "c": 13.206}, "sites": [["K", "4c", 0, 0.1124, 0.25], ["Cu", "4c", 0, 0.8353, 0.25], ["Sc", "8f", 0, 0.3667, 0.064], ["S", "4a", 0, 0, 0], ["S", "4c", 0, 0.4323, 0.25], ["S", "8f", 0, 0.2605, 0.6054]], "relaxed_in": "r²SCAN", "before_relaxation": {"source": "a calculated one from the Alexandria database", "space_group": "Cmcm", "cell": {"a": 3.792, "b": 13.052, "c": 13.271}, "sites": [["K", "4c", 0, 0.113, 0.25], ["Cu", "4c", 0, 0.8359, 0.25], ["Sc", "8f", 0, 0.3673, 0.0644], ["S", "4a", 0, 0, 0], ["S", "4c", 0, 0.4332, 0.25], ["S", "8f", 0, 0.2595, 0.6046]]}}, "values": {"formation_energy_eV_per_atom": -1.763, "energy_above_hull_meV_per_atom": 8, "cohesive_energy_eV_per_atom": 4.84, "band_gap_eV": 0.91, "gap_is_direct": false, "least_direct_gap_eV": 1.07, "density_g_per_cm3": 3.3, "volume_Å3_per_atom": 20.2, "magnetic_order": "none", "dimensions_of_bonding": 3, "is_polar": false, "nearest_neighbours_Å": {"Cu–S": 2.27, "Sc–S": 2.57, "K–S": 3.0}, "neighbours": {"K": "8 S (2 at 3.00, 4 at 3.15 and 2 at 3.61 Å) and 3 Cu (2 at 3.45 and 1 at 3.59 Å) [1 more S at 4.14 Å]", "Cu": "4 S (2 at 2.27 and 2 at 2.28 Å) and 4 Sc at 3.13 Å [CuS₄ tetrahedron, angles 108 to 114°]", "Sc": "6 S at 2.57 to 2.70 Å and 2 Cu at 3.13 Å [ScS₆ octahedron, angles 81 to 95°]", "S1": "4 Sc at 2.70 Å and 2 K at 3.61 Å", "S2": "2 Cu at 2.27 Å (113° apart), 2 Sc at 2.60 Å and 2 K at 3.00 Å", "S3": "1 Cu at 2.28 Å, 3 Sc (2 at 2.57 and 1 at 2.63 Å) and 2 K at 3.15 Å"}, "shortest_distances_of_other_pairs_Å": {"K–K": 3.78, "Cu–Cu": 3.78, "Sc–Sc": 3.78}, "lowest_mixture_of_other_formulas": [{"formula": "K2Cu4Sc4S9", "space_group": "C2/m", "share_of_atoms": 0.594, "formation_energy_eV_per_atom": -1.539, "structure_is_by_analogy": true}, {"formula": "KSc3S5", "space_group": "Pnma", "share_of_atoms": 0.281, "formation_energy_eV_per_atom": -2.144, "structure_is_by_analogy": true}, {"formula": "KScS2", "space_group": "R-3m", "share_of_atoms": 0.125, "formation_energy_eV_per_atom": -2.033}], "energy_above_that_mixture_meV_per_atom": 8}, "notes_on_the_results": {"notes": ["Through its 4 S, Cu shares edges with 4 Sc, and corners with 2 Cu (Cu–S–Cu 113°) and 2 Sc. Through its 6 S, Sc shares edges with 2 Cu and 5 Sc, and corners with 1 Cu and 3 Sc (Sc–S–Sc 142 to 180°). That count leaves out K.", "The relaxed crystal is itself among the listed phases, one from Alexandria.", "No moments survive from a start with parallel spins.", "The band gap is indirect, from Γ to the zone-boundary point k = (0, 1, 0). The least direct gap lies at the zone-boundary point k = (0, 1, 0). Here k is in the reciprocal axes of the conventional cell."]}, "run_times": {"relaxation_and_ground_state": ["The learned potential PET-MAD, first guess at the structure, which DFT may not use (16 atoms): 10 s on 4 vCPUs (AMD EPYC).", "r²SCAN single point, 3 runs (16 atoms): from 25 s (180 k-points) to 43 s (160 k-points) on 4 vCPUs (Intel Xeon), summing to 95 s.", "r²SCAN relaxation (16 atoms, 80 k-points, 4 steps): 13 s on 16 vCPUs (Intel Xeon).", "r²SCAN single point with band energies (16 atoms, 80 k-points, bands at 90 k-points): 17 s on 16 vCPUs (Intel Xeon).", "r²SCAN single point with band energies (16 atoms, 80 k-points, bands at 13 k-points): 29 s on 4 vCPUs (Intel Xeon).", "Together these used 17 vCPU-minutes."]}}